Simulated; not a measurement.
{"material": "Sb(0001) on Mo-ended SrMoO₃(001) (cubic perovskite structure)", "family": "metal films on metallic oxides", "design": {"metal": "Sb(0001)", "substrate": "SrMoO3(001):Mo"}, "interface": "Sb(0001) on Mo-ended SrMoO₃(001) (cubic perovskite structure)", "metal_structure": "α-arsenic", "model": "A clean film on a clean face, at 0 K. It is strained to a common cell with at least six of its atoms to a layer, and never to a smaller one or a multiple of that, even where the two lattices match, so it usually meets the face at many different sites. The work of adhesion is the work to part them, or twice the metal's surface energy if that is less. The contact angle follows from it by the Young–Dupré equation.", "method": "r²SCAN+rVV10 with PAW at 450 eV, in the DFT code. The learned potential PET-MAD searched for the face's reconstruction and the film's placing, and DFT relaxed the lowest that it found, with the ceramic's lower half held and the film's outer layers rigid. There is no dipole correction. Each material's crystal and surface energy, and an insulator's band edges, were calculated once beforehand, and aren't among this design's timed runs.", "check_against_measurements": {"summary": "No measurement of wetting was found for these crystals, so the values are unchecked. On insulating oxides and halides, the same method's changes were 0.73 J/m² off, against 0.84 for predicting none.", "properties": {}}, "warnings": ["This face's ending names its highest atoms, or an ionic crystal's highest cation, which needn't make up its whole outer plane."], "caution": "Some of these results are doubtful; see the notes after them.", "work_of_adhesion_J_per_m2": 0.6, "work_to_part_J_per_m2": 0.87, "work_to_part_before_sides_relax_J_per_m2": 1.48, "work_to_part_by_PET_MAD_J_per_m2": 0.49, "given_back_as_sides_relax_J_per_m2": {"film": 0.35, "ceramic": 0.27}, "contact_angle_degrees": 0, "metal_surface_energy_J_per_m2": 0.3, "ceramic_surface_energy_mean_of_both_faces_J_per_m2": 1.56, "first_layer_above_highest_ceramic_atom_angstrom": 2.46, "first_layer_to_nearest_ceramic_atom": {"Sb–Sr": {"least_angstrom": 4.45, "mean_angstrom": 4.81, "film_atoms": 7, "film_atoms_near_the_least": 2, "near_means_within_angstrom": 0.35}, "Sb–O": {"least_angstrom": 2.7, "mean_angstrom": 3.0, "film_atoms": 7, "film_atoms_near_the_least": 2, "near_means_within_angstrom": 0.35}, "Sb–Mo": {"least_angstrom": 2.81, "mean_angstrom": 2.97, "film_atoms": 7, "film_atoms_near_the_least": 6, "near_means_within_angstrom": 0.35}}, "in_the_top_angstrom_of_a_cell_of_the_bare_face": "2 O and 1 Mo", "area_angstrom2": 125.5, "film_principal_strains": [0.0568, 0.046], "angle_as_laid_between_film_shortest_in_plane_bond_and_face_shortest_repeat_degrees": 0.0, "k_mesh": [3, 2, 1], "crystals": ["SrMoO₃ is indexed in Pm-3m, with a = 3.961 Å, as DFT relaxed it. It started from the Materials Project's entry mp-18747, which PET-MAD relaxed first.", "Sb is indexed in R-3m, with a = 4.328 Å, c = 11.344 Å, as DFT relaxed it. It started from the Crystallography Open Database's entry 9009655, which PET-MAD relaxed first."], "structure_relaxed_by_PET_MAD": {"cell_angstrom": [[-7.922, 0.0, 0.0], [-3.961, -15.844, 0.0], [0.0, 0.0, 32.593]], "elements": ["Sr", "Sr", "Sr", "Sr", "Sr", "Sr", "Sr", "Sr", "O", "O", "O", "O", "O", "O", "O", "O", "Mo", "Mo", "Mo", "Mo", "Mo", "Mo", "Mo", "Mo", "O", "O", "O", "O", "O", "O", "O", "O", "O", "O", "O", "O", "O", "O", "O", "O", "Sr", "Sr", "Sr", "Sr", "Sr", "Sr", "Sr", "Sr", "O", "O", "O", "O", "O", "O", "O", "O", "Mo", "Mo", "Mo", "Mo", "Mo", "Mo", "Mo", "Mo", "O", "O", "O", "O", "O", "O", "O", "O", "O", "O", "O", "O", "O", "O", "O", "O", "Sr", "Sr", "Sr", "Sr", "Sr", "Sr", "Sr", "Sr", "O", "O", "O", "O", "O", "O", "O", "O", "Mo", "Mo", "Mo", "Mo", "Mo", "Mo", "Mo", "Mo", "O", "O", "O", "O", "O", "O", "O", "O", "O", "O", "O", "O", "O", "O", "O", "O", "Sb", "Sb", "Sb", "Sb", "Sb", "Sb", "Sb", "Sb", "Sb", "Sb", "Sb", "Sb", "Sb", "Sb", "Sb", "Sb", "Sb", "Sb", "Sb", "Sb", "Sb", "Sb", "Sb", "Sb", "Sb", "Sb", "Sb", "Sb", "Sb", "Sb", "Sb", "Sb", "Sb", "Sb", "Sb", "Sb", "Sb", "Sb", "Sb", "Sb", "Sb", "Sb"], "positions_angstrom": [[-5.93, -9.898, 5.728], [-5.93, -5.937, 5.728], [-5.93, -1.976, 5.728], [-9.891, -9.898, 5.728], [-1.969, -5.937, 5.728], [-1.969, -1.976, 5.728], [-5.93, -13.859, 5.728], [-9.891, -13.859, 5.728], [-7.926, -11.884, 5.5], [-7.926, -7.923, 5.5], [-7.926, -3.962, 5.5], [-3.965, -11.884, 5.5], [-3.965, -7.923, 5.5], [-3.965, -3.962, 5.5], [-3.965, -0.001, 5.5], [-0.004, -0.001, 5.5], [-7.922, -11.882, 7.504], [-7.922, -7.921, 7.504], [-7.922, -3.96, 7.504], [-3.961, -11.882, 7.504], [-3.961, -7.921, 7.504], [-3.961, -3.96, 7.504], [-7.922, -15.843, 7.504], [-3.961, -15.843, 7.504], [-5.942, -11.882, 7.519], [-5.942, -7.921, 7.519], [-5.942, -3.96, 7.519], [-9.903, -11.882, 7.519], [-1.981, -7.921, 7.519], [-1.981, -3.96, 7.519], [-5.942, -15.843, 7.519], [-9.903, -15.843, 7.519], [-7.922, -9.902, 7.52], [-7.922, -5.941, 7.52], [-7.922, -1.98, 7.52], [-3.961, -9.902, 7.52], [-3.961, -5.941, 7.52], [-3.96, -1.98, 7.52], [-7.922, -13.863, 7.52], [-3.961, -13.863, 7.52], [-5.941, -9.902, 9.514], [-5.941, -5.941, 9.514], [-5.941, -1.98, 9.514], [-9.902, -9.902, 9.514], [-1.98, -5.941, 9.514], [-1.98, -1.98, 9.514], [-5.941, -13.863, 9.514], [-9.902, -13.863, 9.514], [-7.922, -11.883, 9.514], [-7.922, -7.922, 9.514], [-7.922, -3.961, 9.514], [-3.961, -11.883, 9.514], [-3.961, -7.922, 9.514], [-3.961, -3.961, 9.514], [-3.961, 0.0, 9.514], [0.0, 0.0, 9.514], [-7.902, -11.878, 11.482], [-7.925, -7.915, 11.487], [-7.93, -3.966, 11.482], [-3.968, -11.879, 11.476], [-3.969, -7.916, 11.482], [-3.964, -3.967, 11.487], [-3.942, -0.004, 11.481], [-0.008, -0.004, 11.477], [-5.935, -11.888, 11.362], [-5.947, -7.916, 11.469], [-5.946, -3.962, 11.464], [-9.894, -11.863, 11.523], [-1.985, -7.919, 11.462], [-1.986, -3.965, 11.468], [-1.974, 0.008, 11.359], [-5.934, -0.017, 11.525], [-7.914, -9.898, 11.473], [-7.924, -5.943, 11.456], [-7.924, -1.986, 11.468], [-3.963, -9.897, 11.468], [-3.963, -5.94, 11.456], [-3.953, -1.985, 11.472], [-7.926, -13.863, 11.468], [-3.935, -13.863, 11.451], [-5.963, -9.897, 13.631], [-5.982, -5.945, 13.662], [-5.923, -2.022, 13.567], [-9.883, -9.858, 13.568], [-2.019, -5.936, 13.662], [-2.002, -1.987, 13.628], [-5.928, -13.859, 13.628], [-9.855, -13.857, 13.487], [-7.678, -11.882, 13.458], [-7.939, -7.916, 13.468], [-7.94, -3.995, 13.46], [-4.152, -11.891, 13.437], [-3.976, -7.883, 13.458], [-3.976, -3.958, 13.469], [-7.675, -15.842, 13.454], [-12.08, -15.833, 13.436], [-7.858, -11.871, 15.449], [-7.966, -7.89, 15.48], [-7.963, -3.908, 15.44], [-3.936, -11.903, 15.402], [-4.0, -7.967, 15.441], [-4.006, -3.986, 15.481], [-7.86, -15.843, 15.445], [-11.857, -15.817, 15.401], [-5.9, -11.89, 15.576], [-5.979, -7.92, 15.421], [-5.985, -3.942, 15.422], [-9.86, -11.884, 14.912], [-9.945, -7.933, 15.424], [-2.018, -3.954, 15.426], [-5.907, -15.83, 15.581], [-9.861, -15.833, 14.91], [-7.914, -9.891, 15.438], [-7.96, -5.903, 15.424], [-7.915, -1.94, 15.312], [-3.953, -9.937, 15.314], [-3.998, -5.972, 15.424], [-3.956, -1.979, 15.436], [-7.876, -13.863, 15.44], [-3.882, -13.862, 15.332], [-4.344, -4.523, 18.279], [-0.421, -2.886, 18.226], [-5.784, -0.16, 17.617], [-4.387, -8.958, 18.205], [-8.312, -7.348, 18.281], [-4.729, -13.848, 18.321], [-9.75, -11.708, 17.608], [-1.786, -4.992, 19.618], [-5.817, -2.396, 19.568], [-1.797, -0.558, 19.459], [-1.881, -9.471, 19.567], [-5.75, -6.862, 19.609], [-10.063, -13.845, 19.529], [-5.867, -11.256, 19.293], [-7.215, -4.815, 21.802], [-3.254, -2.552, 21.802], [0.707, -0.288, 21.802], [-7.215, -9.342, 21.802], [-3.254, -7.078, 21.802], [-7.215, -13.869, 21.802], [-3.254, -11.605, 21.802], [-4.574, -4.815, 23.312], [-0.614, -2.552, 23.312], [-4.574, -0.288, 23.312], [-4.574, -9.342, 23.312], [-8.535, -7.078, 23.312], [-4.574, -13.869, 23.312], [-8.535, -11.605, 23.312], [-1.934, -4.815, 25.583], [-5.895, -2.552, 25.583], [-1.934, -0.288, 25.583], [-1.934, -9.342, 25.583], [-5.895, -7.078, 25.583], [-9.856, -13.869, 25.583], [-5.895, -11.605, 25.583], [-7.215, -4.815, 27.093], [-3.254, -2.552, 27.093], [0.707, -0.288, 27.093], [-7.215, -9.342, 27.093], [-3.254, -7.078, 27.093], [-7.215, -13.869, 27.093], [-3.254, -11.605, 27.093]]}, "structure_relaxed_by_DFT": {"cell_angstrom": [[-7.922, 0.0, 0.0], [-3.961, -15.844, 0.0], [0.0, 0.0, 32.593]], "elements": ["Sr", "Sr", "Sr", "Sr", "Sr", "Sr", "Sr", "Sr", "O", "O", "O", "O", "O", "O", "O", "O", "Mo", "Mo", "Mo", "Mo", "Mo", "Mo", "Mo", "Mo", "O", "O", "O", "O", "O", "O", "O", "O", "O", "O", "O", "O", "O", "O", "O", "O", "Sr", "Sr", "Sr", "Sr", "Sr", "Sr", "Sr", "Sr", "O", "O", "O", "O", "O", "O", "O", "O", "Mo", "Mo", "Mo", "Mo", "Mo", "Mo", "Mo", "Mo", "O", "O", "O", "O", "O", "O", "O", "O", "O", "O", "O", "O", "O", "O", "O", "O", "Sr", "Sr", "Sr", "Sr", "Sr", "Sr", "Sr", "Sr", "O", "O", "O", "O", "O", "O", "O", "O", "Mo", "Mo", "Mo", "Mo", "Mo", "Mo", "Mo", "Mo", "O", "O", "O", "O", "O", "O", "O", "O", "O", "O", "O", "O", "O", "O", "O", "O", "Sb", "Sb", "Sb", "Sb", "Sb", "Sb", "Sb", "Sb", "Sb", "Sb", "Sb", "Sb", "Sb", "Sb", "Sb", "Sb", "Sb", "Sb", "Sb", "Sb", "Sb", "Sb", "Sb", "Sb", "Sb", "Sb", "Sb", "Sb", "Sb", "Sb", "Sb", "Sb", "Sb", "Sb", "Sb", "Sb", "Sb", "Sb", "Sb", "Sb", "Sb", "Sb"], "positions_angstrom": [[-5.93, -9.898, 5.728], [-5.93, -5.937, 5.728], [-5.93, -1.976, 5.728], [-9.891, -9.898, 5.728], [-1.969, -5.937, 5.728], [-1.969, -1.976, 5.728], [-5.93, -13.859, 5.728], [-9.891, -13.859, 5.728], [-7.926, -11.884, 5.5], [-7.926, -7.923, 5.5], [-7.926, -3.962, 5.5], [-3.965, -11.884, 5.5], [-3.965, -7.923, 5.5], [-3.965, -3.962, 5.5], [-3.965, -0.001, 5.5], [-0.004, -0.001, 5.5], [-7.922, -11.882, 7.504], [-7.922, -7.921, 7.504], [-7.922, -3.96, 7.504], [-3.961, -11.882, 7.504], [-3.961, -7.921, 7.504], [-3.961, -3.96, 7.504], [-7.922, -15.843, 7.504], [-3.961, -15.843, 7.504], [-5.942, -11.882, 7.519], [-5.942, -7.921, 7.519], [-5.942, -3.96, 7.519], [-9.903, -11.882, 7.519], [-1.981, -7.921, 7.519], [-1.981, -3.96, 7.519], [-5.942, -15.843, 7.519], [-9.903, -15.843, 7.519], [-7.922, -9.902, 7.52], [-7.922, -5.941, 7.52], [-7.922, -1.98, 7.52], [-3.961, -9.902, 7.52], [-3.961, -5.941, 7.52], [-3.96, -1.98, 7.52], [-7.922, -13.863, 7.52], [-3.961, -13.863, 7.52], [-5.941, -9.902, 9.514], [-5.941, -5.941, 9.514], [-5.941, -1.98, 9.514], [-9.902, -9.902, 9.514], [-1.98, -5.941, 9.514], [-1.98, -1.98, 9.514], [-5.941, -13.863, 9.514], [-9.902, -13.863, 9.514], [-7.922, -11.883, 9.514], [-7.922, -7.922, 9.514], [-7.922, -3.961, 9.514], [-3.961, -11.883, 9.514], [-3.961, -7.922, 9.514], [-3.961, -3.961, 9.514], [-3.961, 0.0, 9.514], [0.0, 0.0, 9.514], [-7.904, -11.875, 11.476], [-7.928, -7.911, 11.476], [-7.932, -3.962, 11.474], [-3.971, -11.878, 11.475], [-3.972, -7.918, 11.473], [-3.967, -3.97, 11.476], [-3.943, -0.005, 11.475], [-0.01, -0.002, 11.476], [-5.938, -11.889, 11.361], [-5.949, -7.917, 11.452], [-5.948, -3.963, 11.457], [-9.896, -11.864, 11.512], [-1.987, -7.918, 11.456], [-1.988, -3.964, 11.452], [-1.977, 0.008, 11.36], [-5.936, -0.016, 11.512], [-7.919, -9.896, 11.457], [-7.929, -5.94, 11.442], [-7.928, -1.982, 11.461], [-3.968, -9.898, 11.46], [-3.968, -5.94, 11.44], [-3.959, -1.985, 11.457], [-7.932, -13.862, 11.462], [-3.94, -13.862, 11.445], [-5.966, -9.88, 13.614], [-5.98, -5.941, 13.65], [-5.926, -2.033, 13.565], [-9.884, -9.844, 13.565], [-2.018, -5.936, 13.651], [-2.003, -1.996, 13.616], [-5.933, -13.859, 13.597], [-9.859, -13.858, 13.492], [-7.69, -11.871, 13.425], [-7.926, -7.912, 13.426], [-7.948, -3.996, 13.425], [-4.149, -11.894, 13.406], [-3.987, -7.88, 13.424], [-3.966, -3.968, 13.425], [-7.692, -15.847, 13.42], [-12.073, -15.83, 13.408], [-7.859, -11.864, 15.43], [-7.966, -7.882, 15.483], [-7.968, -3.913, 15.435], [-3.95, -11.903, 15.385], [-4.008, -7.963, 15.434], [-4.004, -3.994, 15.48], [-7.862, -15.85, 15.418], [-11.872, -15.816, 15.388], [-5.911, -11.888, 15.576], [-5.982, -7.911, 15.418], [-5.984, -3.947, 15.396], [-9.863, -11.872, 14.896], [-9.946, -7.929, 15.396], [-2.022, -3.963, 15.419], [-5.915, -15.83, 15.578], [-9.865, -15.844, 14.894], [-7.914, -9.886, 15.425], [-7.961, -5.898, 15.42], [-7.927, -1.947, 15.279], [-3.966, -9.928, 15.274], [-3.999, -5.978, 15.418], [-3.956, -1.987, 15.416], [-7.884, -13.859, 15.398], [-3.886, -13.86, 15.283], [-4.31, -4.522, 18.222], [-0.394, -2.873, 18.178], [-5.771, -0.158, 17.598], [-4.368, -9.007, 18.168], [-8.276, -7.364, 18.224], [-4.668, -13.872, 18.272], [-9.745, -11.725, 17.594], [-1.708, -5.032, 19.537], [-5.782, -2.392, 19.513], [-1.85, -0.557, 19.347], [-1.84, -9.49, 19.51], [-5.673, -6.849, 19.538], [-9.99, -13.864, 19.516], [-5.852, -11.322, 19.277], [-7.195, -4.809, 21.67], [-3.234, -2.546, 21.67], [0.727, -0.282, 21.67], [-7.195, -9.336, 21.67], [-3.234, -7.073, 21.67], [-7.195, -13.863, 21.67], [-3.234, -11.6, 21.67], [-4.554, -4.809, 23.181], [-0.593, -2.546, 23.181], [-4.554, -0.283, 23.181], [-4.554, -9.336, 23.181], [-8.515, -7.073, 23.181], [-4.554, -13.863, 23.181], [-8.515, -11.6, 23.181], [-1.914, -4.809, 25.452], [-5.874, -2.546, 25.452], [-1.914, -0.283, 25.452], [-1.914, -9.336, 25.452], [-5.874, -7.073, 25.452], [-9.835, -13.863, 25.452], [-5.874, -11.6, 25.452], [-7.195, -4.809, 26.962], [-3.234, -2.546, 26.962], [0.727, -0.282, 26.962], [-7.195, -9.336, 26.962], [-3.234, -7.073, 26.962], [-7.195, -13.863, 26.962], [-3.234, -11.6, 26.962]]}, "work_of_adhesion_is_capped": "The calculated work to part is larger than the metal's own work of cohesion, so the work of adhesion is the latter. The work to part is the interface's, and a margin of under about 0.1 J/m² doesn't settle which would break first.", "notes_on_the_results": {"known_limit": "The work to part is the strained film's, while the metal's surface energy is the unstrained one. The contact angle, the cap on the work of adhesion and any interface energy therefore mix the two, and may be biased where the strain changes the film's area by over 5%, as it does in this cell. The size of that bias wasn't calculated. There is no Hubbard U, and no spin unless the metal is a magnet, so the oxide's metal ions at the cut face may be poorly described. ", "warnings": ["The first layer's atoms have moved sideways against one another by 0.7 Å in rms, so that layer has turned or rearranged under the rest of the film, and the results are for that structure. In PET-MAD this placing takes 0.49 J/m² to part, against a median of 0.79 for all 16."]}, "run_times": ["search of a film's placings with PET-MAD (162 atoms): 150 s on 16 vCPUs (Intel Xeon).", "r²SCAN+rVV10 relaxation of a slab, 5 runs (42 to 162 atoms): 61 to 877 s each on 16 vCPUs (AMD EPYC, Intel Xeon)."]}